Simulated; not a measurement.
{"formula": "BaYb2NiO5", "space_group": "Immm", "property": "altermagnetism and spin splitting", "method": {"name": "r²SCAN+U (U = 2.4 eV on Ni)", "program": "dft", "known_error": "Its classing of a given order agreed with a second analysis for all 137 antiferromagnets in our tests, so it is as sure as the calculated order and structure."}, "notes": ["The values leave out spin–orbit coupling.", "The remaining notes are on the crystal's structure and ground state.", "A real form can lie above another if it is made at high pressure or temperature. DFT can also misrank two forms, as r²SCAN puts rutile above anatase, and hcp Co above bcc.", "r²SCAN binds trivalent Yb too weakly, by about 0.6 eV for each Yb atom beyond its usual error, and divalent YbCl₂ by 0.4, in our tests against measurement. It also puts Yb's filled 4f levels too high, which narrows the gap of a compound of divalent Yb or closes it.", "Beside the open 4f shell of trivalent Ce, Eu or Yb, the gap in r²SCAN+U usually opens at the 4f levels, and was 4 to 8 times too narrow in our tests on five oxides.", "r²SCAN+U can choose the wrong magnetic order, or give one to a crystal that really has none."], "structure": {"cell": {"a": 3.748, "b": 5.688, "c": 11.195}, "sites": [["Ba", "2a", 0, 0, 0], ["Yb", "4j", 0.5, 0, 0.2968], ["Ni", "2c", 0.5, 0.5, 0], ["O", "2d", 0.5, 0, 0.5], ["O", "8l", 0, 0.2394, 0.3496]], "relaxed_in": "r²SCAN+U (U = 2.4 eV on Ni)", "starting_structure": "a measured one from the Crystallography Open Database"}, "values": {"is_altermagnet": false, "largest_spin_moment_within_a_sphere_μB": 1.59}, "ground_state": {"method": "r²SCAN+U", "program": "dft", "energy_above_hull_meV_per_atom": 21, "magnetic_order": "antiferromagnetic"}, "notes_on_the_results": {"notes": ["In the calculated order, Ni spins are opposed in all of the Ni–Ni pairs at 3.75 Å. In the calculated order, Yb spins are opposed in half of the Yb–Yb pairs at 3.56 Å and in all at 3.75 Å. The real crystal's pattern can be another.", "It isn't an altermagnet, since a translation takes one spin's atoms to the other's, which makes the two spins' bands the same at every k-point. None of the orders that were searched is one.", "The remaining notes are on the crystal's structure and ground state.", "Another structure of this formula, a measured one (COD 1006038) in space group Pnma, lies 21 meV per atom below the crystal."]}}